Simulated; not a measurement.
{"film": "amorphous Ga–Zn oxide (Ga:Zn = 5:1)", "defect": "one H in an oxygen vacancy", "method": "Plane-wave PAW DFT in VASP 6.6.1, with the potentials In_d, Ga_d_GW, Zn, O and H, at 450 eV, in a periodic amorphous cell of about 72 metal atoms, made self-consistent at the one k-point (¼, ¼, ¼). Each run begins with a rough one in PBEsol, which in a charged cell gives a BRMIX warning, as it starts from neutral atoms. Every run is a single point at a structure that r²SCAN relaxed in our DFT code, in a cell that a learned potential had quenched. A defect's structure is a minimum from a search about one site. It needn't be the lowest there, nor its charge the stable one. The cell has one defect for about 100 O, and a uniform background cancels any charge. Its O are matched to the perfect film's by the least movement, which also names any vacant site, and a distance from the defect is from the nearest of that site and its H. r²SCAN and LAK are meta-GGAs, and HSE06 is a screened hybrid. A hyperfine coupling, as ESR or ENDOR sees it, is between the cell's one unpaired electron and a nucleus, with the atoms at rest, scalar relativity and no spin–orbit coupling. It has an isotropic (Fermi contact) part and a dipolar one, and its principal values include both. The core's polarisation is included for O, and left out for the metals. The nuclear g-factors are 5.586 for ¹H, −0.758 for ¹⁷O, 1.231 for ¹¹⁵In, 1.344 for ⁶⁹Ga and 0.350 for ⁶⁷Zn, from PySCF's table. An atom's spin is that within its own sphere, so the atoms' spins add up to less than one, and H's small sphere holds only about 37% of a neutral H atom's. The spread is the share of the atoms over which the spin lies, by the participation ratio of their spins' sizes. The pattern's standard deviation is that in field of all the ESR lines together, resolved splittings included, from the couplings of all the cell's In, Ga and H, taken as those isotopes, over all directions, at a g of 2 and in a much greater field. It isn't one line's width, and where one nucleus gives most of it, ESR may see separate lines. In, Ga and Zn count as bonded to O within 2.65, 2.35 and 2.5 Å, and to H within 2.45, 2.2 and 2.25, and H to O within 1.3.", "film's_making": "The film is modelled by 8 cubic, periodic and stoichiometric cells of 174 atoms, with no surface and no hydrogen of their own. A learned potential cooled each from a melt, at 10 K/ps from 1,900 to 700 K, at no pressure. r²SCAN relaxed the cells to zero pressure, though a cube keeps a shear stress of about 1 GPa, and aged them: it put a vacancy (neutral, and +2) or a proton at each O, or a hydride beside each metal atom, relaxed, undid that and relaxed again, and kept any form that was over 0.04 eV lower with no O–O or metal–metal bond. A wider search can still find lower ones. A sputtered or ALD film isn't made so, and its structure may differ.", "known_errors": "Such a form is almost never the stable one, and many sites have none. Of about 2,100, 99% lay over the mean of the two neighbouring charges in HSE06, and a neutral H atom by 1.7 to 3.2 eV. In eight small radicals in r²SCAN, each element's largest principal values were on average within 3% of those of PySCF with all electrons. In another, whose spin lies in a p orbital of O, r²SCAN's isotropic part there was 50% too large, and HSE06's 4%. At a Zn with spin in its d shell, the core's term that is left out can exceed the isotropic coupling. In six defects' cells in r²SCAN, four k-points moved the largest isotropic coupling by at most 3%, though in three the gap closed, so a larger cell, which wasn't tried, might not hold the electron so. LAK's and HSE06's values are at r²SCAN's structure, and would differ at their own. No second code has repeated a film.", "lab_check": "Against the largest principal values at ten nuclei, of interstitial Zn in ZnSe, H in CaF₂, muonium in MgO and the radicals ZnH, GaO and InO, HSE06's median miss was 5%, with eight within 30%, which passes our bars of 15% and three quarters. r²SCAN's was 5%, and LAK's 6%. But the only Ga and In among them, in GaO and InO, were 46 and 68% too small in HSE06, 30 and 44% in r²SCAN, and 10 and 12% in LAK. We found no measured coupling of a vacancy, or in a film.", "series": "Hyperfine couplings: single H atoms in oxygen vacancies in amorphous Ga–Zn oxide (Ga:Zn = 5:1)", "cell": {"name": "cell 4, site 130", "atoms_with_no_defect": "Ga60 Zn12 O102", "side_Å": 12.78, "film's_density_g/cm³": 5.2}, "charge": "0", "hydrogen_is": "H on metal", "metals_about_the_vacant_site_in_the_perfect_film": "Ga3", "atoms_within_4_Å_of_the_defect_or_described_below,_by_their_numbers_in_this_cell,_xyz_in_Å": "the vacant site: -0.01 -0.04 -1.00; H 173: 0.00 0.00 0.00; Ga 3: -0.06 -1.58 -0.56; Ga 55: -1.08 1.32 -0.36; O 90: -1.38 0.66 -2.18; Ga 44: -0.13 -0.08 -3.29; O 166: 1.52 -0.70 -2.71; O 144: 0.23 2.49 0.35; O 111: 2.40 0.20 1.29; O 150: -2.34 1.04 1.00; Ga 34: 1.47 1.78 1.61; O 117: -0.78 -2.57 0.85; O 130: 1.56 -2.51 -0.66; O 136: 0.05 0.98 2.91; Ga 21: 2.94 0.55 -2.63; Ga 49: -1.80 1.14 2.76; O 76: -2.36 2.58 -0.95; O 107: 2.17 2.18 -2.66; O 74: -1.14 -1.36 -4.12; Ga 38: 2.17 -2.54 -2.41; Zn 63: 1.50 3.30 -1.19; Ga 39: -1.25 -2.27 2.61; Ga 27: -3.29 0.84 -2.44; O 140: -2.23 -0.76 2.87; Zn 61: 2.72 -1.41 2.17; O 131: 2.90 2.53 0.37; O 86: 0.62 0.89 -4.74; Ga 48: 2.72 -3.83 0.20", "about_this_form": ["A wider search in r²SCAN has since found a lower form at this site and charge."], "electrons": "one more than O²⁻, OH⁻, H⁻ and H₂ need", "energy_over_the_mean_of_the_two_neighbouring_charges'_forms_in_HSE06_in_dft,_which_is_positive_if_this_form_is_never_the_stable_one_eV": 1.36, "spin's_spread": {"r²SCAN": 0.02, "LAK": 0.021, "HSE06": 0.019}, "atom_with_the_most_spin_in_its_sphere": {"r²SCAN": "Ga 3", "LAK": "Ga 3", "HSE06": "Ga 3"}, "nuclei,_which_are_any_H_and_the_atoms_with_the_most_spin_or_contact_density": [{"nucleus": "¹H of atom 173", "neighbours_(and_how_many_O_each_metal_has)": "Ga at 1.68 Å (2 O), Ga at 1.74 Å (4 O); nearest O at 2.52 and 2.67 Å", "spin_in_s,_p_and_d": {"r²SCAN": "0.037 0.001 0.000", "LAK": "0.034 0.001 0.000", "HSE06": "0.035 0.001 0.000"}, "isotropic_coupling_MHz": {"r²SCAN": 149, "LAK": 138, "HSE06": 138}, "principal_values_MHz": {"r²SCAN": [143, 147, 157], "LAK": [132, 135, 146], "HSE06": [132, 136, 146]}}, {"nucleus": "⁶⁹Ga of atom 3", "neighbours": "O at 1.87 and 1.87 Å; H at 1.68 Å; nearest metal Ga at 2.93 Å", "from_the_defect_Å": 1.6, "in_the_perfect_film": "O at 1.81, 1.84, 1.85 and 1.87 Å; nearest metal Zn at 2.98 Å", "moved_from_there_Å": 1.13, "spin_in_s,_p_and_d": {"r²SCAN": "0.199 0.134 0.000", "LAK": "0.205 0.134 -0.002", "HSE06": "0.206 0.133 0.003"}, "isotropic_coupling_MHz": {"r²SCAN": 3980, "LAK": 4171, "HSE06": 4062}, "principal_values_MHz": {"r²SCAN": [3894, 3900, 4147], "LAK": [4080, 4085, 4347], "HSE06": [3974, 3980, 4232]}}, {"nucleus": "¹⁷O of atom 130", "neighbours_(and_how_many_O_each_metal_has)": "Ga at 1.85 Å (5 O), Ga at 1.87 Å (2 O), Ga at 1.96 Å (6 O)", "from_the_defect_Å": 2.94, "in_the_perfect_film": "Ga at 1.85 Å (4 O), Ga at 1.86 Å (5 O), Ga at 1.97 Å (6 O)", "moved_from_there_Å": 0.08, "spin_in_s,_p_and_d": {"r²SCAN": "0.006 0.044 0.000", "LAK": "0.006 0.046 0.000", "HSE06": "0.006 0.043 0.000"}, "isotropic_coupling_MHz": {"r²SCAN": -54.7, "LAK": -54.3, "HSE06": -55.3}, "principal_values_MHz": {"r²SCAN": [-44.9, -45.5, -73.7], "LAK": [-44.8, -45.3, -72.7], "HSE06": [-45.5, -46.2, -74.2]}}, {"nucleus": "¹⁷O of atom 117", "neighbours_(and_how_many_O_each_metal_has)": "Ga at 1.84 Å (4 O), Ga at 1.87 Å (2 O), Ga at 1.89 Å (4 O)", "from_the_defect_Å": 2.82, "in_the_perfect_film": "Ga at 1.85 Å (4 O), Ga at 1.87 Å (4 O), Ga at 1.91 Å (4 O)", "moved_from_there_Å": 0.31, "spin_in_s,_p_and_d": {"r²SCAN": "0.005 0.030 0.000", "LAK": "0.005 0.033 0.000", "HSE06": "0.005 0.029 0.000"}, "isotropic_coupling_MHz": {"r²SCAN": -49.1, "LAK": -49.3, "HSE06": -48.8}, "principal_values_MHz": {"r²SCAN": [-42.2, -42.6, -62.6], "LAK": [-42.0, -42.5, -63.3], "HSE06": [-42.1, -42.3, -61.9]}}, {"nucleus": "⁶⁹Ga of atom 55", "neighbours": "O at 1.87, 1.89, 1.89 and 1.96 Å; H at 1.74 Å; nearest metal Ga at 2.87 Å", "from_the_defect_Å": 1.74, "in_the_perfect_film": "O at 1.87, 1.88, 1.91, 1.92 and 2.03 Å; nearest metal Ga at 2.81 Å", "moved_from_there_Å": 0.18, "spin_in_s,_p_and_d": {"r²SCAN": "0.011 0.012 0.006", "LAK": "0.010 0.012 0.005", "HSE06": "0.010 0.013 0.006"}, "isotropic_coupling_MHz": {"r²SCAN": 207, "LAK": 184, "HSE06": 199}, "principal_values_MHz": {"r²SCAN": [196, 197, 228], "LAK": [173, 174, 204], "HSE06": [188, 189, 220]}}, {"nucleus": "⁶⁹Ga of atom 48", "neighbours": "O at 1.90, 1.95, 1.96, 2.00, 2.02 and 2.05 Å; nearest metal Ga at 2.78 Å", "from_the_defect_Å": 4.7, "in_the_perfect_film": "O at 1.92, 1.95, 1.95, 1.97, 2.01 and 2.01 Å; nearest metal Ga at 2.77 Å", "moved_from_there_Å": 0.09, "spin_in_s,_p_and_d": {"r²SCAN": "0.004 0.003 0.001", "LAK": "0.003 0.003 0.001", "HSE06": "0.003 0.003 0.001"}, "isotropic_coupling_MHz": {"r²SCAN": 70.9, "LAK": 62.7, "HSE06": 62.4}, "principal_values_MHz": {"r²SCAN": [68.2, 68.3, 76.4], "LAK": [59.8, 59.9, 68.4], "HSE06": [59.6, 59.7, 67.9]}}, {"nucleus": "⁶⁹Ga of atom 39", "neighbours": "O at 1.82, 1.84, 1.85 and 1.85 Å; nearest metal Ga at 3.09 Å", "from_the_defect_Å": 3.67, "in_the_perfect_film": "O at 1.82, 1.85, 1.85 and 1.85 Å; nearest metal Ga at 3.04 Å", "moved_from_there_Å": 0.04, "spin_in_s,_p_and_d": {"r²SCAN": "0.003 0.003 0.001", "LAK": "0.003 0.003 0.001", "HSE06": "0.003 0.003 0.001"}, "isotropic_coupling_MHz": {"r²SCAN": 56.2, "LAK": 48.2, "HSE06": 49.4}, "principal_values_MHz": {"r²SCAN": [53.6, 53.8, 61.1], "LAK": [45.6, 45.9, 53.2], "HSE06": [46.9, 47.1, 54.2]}}], "ESR_pattern's_standard_deviation_mT": {"whole": {"r²SCAN": 159.3, "LAK": 166.9, "HSE06": 162.6}, "without_the_nucleus_that_adds_most": {"r²SCAN": 9.6, "LAK": 8.6, "HSE06": 9.1}}, "run_times": ["r²SCAN single point with spin, and hyperfine couplings, in VASP (174 atoms): 2,045 s on 16 vCPUs (Intel Xeon).", "LAK single point with spin, and hyperfine couplings, in VASP (174 atoms): 1,723 s on 16 vCPUs (Intel Xeon).", "HSE06 single point with spin, and hyperfine couplings, in VASP (174 atoms): 3,264 s on 32 vCPUs (Intel Xeon)."]}